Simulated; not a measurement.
{"material": "amorphous SiO₂/largely crystalline HfO₂ with an oxide layer of 75% Ge and 25% Pr", "family": "dipole layers between amorphous silica and largely crystalline hafnia", "design": {"dopant": "Ge", "codopant": "Pr", "share": 25}, "added_cations_1e14_per_cm2": {"Ge": 5.44, "Pr": 1.81}, "method": "Learned potentials made this structure. NEP89 quenched the two films, and PET-MAD relaxed them, and then, with every mass set to 25 u, melted the middle of the stack at 5000 K, held it at 3200 K for 4.5 ps, cooled it to 1400 K in 9 ps and then to 100 K, and relaxed it. r²SCAN in our DFT code at 500 eV (PAW, Γ point, dipole correction) then relaxed it for up to 12 steps, towards 0.12 eV/Å. Atoms tagged 0 stayed where the potentials put them, and those tagged 2 moved as one body. The undoped stacks' and crystalline oxides' values were calculated beforehand in our DFT code, with the same PAW files. A threshold shift is the vacuum step of a blank, which is the same stack with a layer of HfO₂, less this stack's. The learned potential is poor for open 4f shells, so it melted La in place of Pr, and only the DFT relaxation tells the two apart. There Pr is trivalent, with its 4f electrons held in the core, so their levels are left out of the gap.", "check_against_measurements": "This method missed its check: for six elements, differences between mean shifts were 0.32 V off, where 0.25 was allowed and predicting no change gives 0.44. That supports a large change's direction, and not its size. The other quantities are unchecked. No measured shift was compared for Ge. No measured shift was compared for Pr.", "limits": "There is no silicon channel, gate metal or fixed charge, and the layer was put at the interface by hand. The potentials have no explicit long-range electrostatics. PET-MAD's energies favour large dipoles more than r²SCAN's do, so it probably exaggerates differences between layers. The slab's free faces can set its gap. The melt's height is fixed by an assumed volume for each oxide, which the added thickness mostly repeats.", "note": "This is one small glass. Its step scatters from glass to glass by 0.6 to 1.2 V, depending on the layer, so only the mean of many is a prediction. A state's shares are as our DFT code divides it among the atoms, and another division would give other shares.", "caution": "Some of these results are doubtful; see the notes after them.", "zero_of_the_shifts": "The blank only adds HfO₂ to HfO₂, which should shift nothing, yet its vacuum step lies 0.26 ± 0.05 V from that of the stack with no layer, for an unknown cause. So the zero of these shifts is unsure by about that much, and those from the blank were mostly more negative than the measured ones. This layer's mean shift is negative from the blank and positive from the stack with no layer, so the calculation doesn't show which way it moves a threshold.", "threshold_shift_of_all_cells_V": {"mean": -0.194, "standard_error": 0.071, "cells": 126, "mean_from_the_stack_with_no_layer": 0.079}, "r2SCAN": {"vacuum_step_hafnia_less_silica_eV": -1.883, "slab_gap_eV": 3.78, "highest_filled_state_shares": {"Si": 0.03, "O": 0.94, "Hf": 0.01, "Ge": 0.0, "Pr": 0.01}, "lowest_empty_state_shares": {"Si": 0.0, "O": 0.44, "Hf": 0.56, "Ge": 0.0, "Pr": 0.0}, "threshold_shift_V": 0.464, "largest_force_left_eV_per_angstrom": 0.077, "dopants": {"Ge": {"effective_coordination_number": 4.15, "oxygen_bond_angstrom": 1.762, "share_of_its_oxygens_on_Si": 0.36, "share_of_its_oxygens_on_Hf": 0.55}, "Pr": {"effective_coordination_number": 5.09, "oxygen_bond_angstrom": 2.377, "share_of_its_oxygens_on_Si": 0.36, "share_of_its_oxygens_on_Hf": 0.55}}, "Si_O_Si_bridges": 41, "oxygens_on_one_Si": 14, "O_O_bonds": 0}, "structure_from_the_learned_potentials": {"cell_angstrom": [10.5, 10.5, 29.0], "elements": "Si O O Si Si Si Si O O Si Si O Si O O O O O O Si O O Si O O O O Si O Si O Si O O O O O O Si O O O Si O Si O Si Si O Si O Si Si O O Si O O O O O O O Si O Si O O O O O O O O O Hf Hf Hf O O O Hf O Hf O Hf O Hf Hf Hf O O O Hf O O Hf Hf O O Hf Hf O O O Hf O O Hf O O Hf O O O O O Hf Hf O O Hf O O Hf O O Hf Hf O O O O O O O O O O O Hf O O O Ge O O O O Ge Pr O O Pr Ge O O O O Ge O O O Ge Ge O O", "tags": "00011000001101010111011001100101111101110100111110001101111001001010101012121222221222212211211211212121112211121121212211221222211121121121112211111111111111111111111", "positions_angstrom": [[0.76, 0.581, 5.851], [4.452, 4.374, 8.017], [8.65, 3.185, 6.74], [1.55, 4.077, 12.15], [10.452, 5.434, 9.883], [4.683, 7.5, 6.55], [5.706, 1.906, 5.943], [0.191, 9.733, 6.557], [2.17, 0.05, 5.198], [8.631, 1.666, 6.151], [7.518, 6.332, 10.39], [7.06, 7.316, 9.206], [9.533, 9.768, 7.7], [2.375, 5.43, 12.493], [4.379, 6.017, 5.937], [0.87, 9.587, 15.408], [1.183, 1.844, 6.776], [0.913, 1.385, 9.796], [5.761, 1.404, 11.5], [8.383, 10.107, 12.408], [5.341, 3.475, 5.679], [5.614, 10.25, 9.452], [6.452, 6.994, 13.328], [3.704, 10.429, 7.453], [3.813, 7.754, 7.906], [4.215, 9.758, 11.644], [1.333, 6.225, 9.229], [9.352, 4.511, 7.344], [2.787, 3.875, 6.04], [9.512, 5.909, 16.462], [4.206, 8.718, 5.56], [5.262, 2.882, 11.827], [10.209, 9.746, 9.191], [2.908, 10.017, 18.36], [6.496, 3.767, 12.398], [7.007, 9.695, 11.611], [7.197, 1.58, 5.4], [7.162, 6.819, 11.869], [4.992, 4.799, 9.509], [4.905, 6.646, 12.972], [8.646, 0.603, 7.393], [4.694, 3.578, 10.504], [1.56, 3.396, 6.987], [2.054, 3.38, 8.533], [2.9, 7.009, 9.159], [3.984, 6.028, 9.867], [2.76, 9.035, 11.478], [2.252, 2.289, 9.724], [2.688, 8.311, 10.054], [7.62, 7.162, 7.699], [9.89, 1.242, 5.158], [4.726, 0.668, 8.483], [5.632, 10.356, 11.084], [1.378, 9.935, 11.465], [8.622, 8.436, 7.696], [0.218, 0.101, 10.477], [9.167, 6.361, 10.314], [3.605, 1.42, 9.454], [1.155, 3.371, 13.565], [9.582, 4.357, 8.94], [0.354, 4.46, 6.708], [2.548, 8.025, 12.728], [4.675, 0.869, 5.223], [4.265, 4.461, 6.392], [9.416, 0.423, 11.408], [3.661, 10.243, 5.828], [6.582, 5.058, 9.853], [8.454, 5.859, 7.115], [0.315, 4.669, 11.264], [5.608, 1.663, 7.56], [10.362, 4.896, 15.536], [6.298, 7.531, 6.812], [7.738, 5.335, 19.851], [6.575, 1.502, 23.84], [4.777, 8.269, 20.111], [5.137, 1.5, 22.314], [6.362, 1.528, 18.261], [10.392, 4.996, 22.31], [6.249, 10.249, 22.028], [9.02, 4.994, 23.778], [3.723, 6.756, 21.835], [10.387, 1.5, 22.311], [10.112, 3.358, 18.258], [5.134, 8.502, 22.32], [3.721, 10.254, 21.832], [7.722, 10.249, 23.412], [8.981, 3.24, 21.827], [4.874, 8.993, 18.252], [7.725, 6.748, 23.413], [7.725, 3.245, 23.41], [5.804, 7.658, 17.171], [4.896, 5.165, 17.313], [3.763, 8.506, 23.792], [0.876, 3.166, 15.502], [5.241, 1.746, 20.139], [8.975, 6.75, 21.828], [2.001, 10.491, 20.085], [8.868, 10.238, 19.536], [1.323, 8.501, 23.839], [2.342, 5.003, 19.427], [2.472, 6.75, 23.417], [4.044, 3.348, 19.692], [6.258, 3.248, 22.019], [9.97, 1.528, 15.362], [4.972, 0.246, 17.154], [6.638, 5.706, 18.1], [1.008, 3.248, 22.019], [6.58, 4.996, 23.84], [3.229, 1.312, 17.411], [5.843, 3.168, 15.098], [3.696, 4.928, 14.79], [2.474, 3.248, 23.414], [6.848, 9.971, 18.729], [1.96, 8.475, 20.283], [1.001, 6.75, 22.026], [8.027, 1.563, 19.639], [0.999, 10.251, 22.026], [3.119, 6.96, 19.919], [2.47, 10.251, 23.416], [9.015, 8.5, 23.783], [10.287, 4.957, 20.19], [9.217, 6.745, 19.68], [3.765, 1.501, 23.789], [3.73, 3.247, 21.831], [8.608, 3.485, 19.629], [6.25, 6.751, 22.029], [1.328, 4.998, 23.84], [10.386, 8.501, 22.312], [5.141, 4.998, 22.316], [3.315, 7.384, 17.973], [4.873, 5.121, 20.174], [9.836, 8.563, 20.213], [8.971, 10.251, 21.826], [7.018, 3.497, 18.374], [4.59, 2.679, 17.859], [6.575, 8.499, 23.842], [2.588, 1.898, 19.359], [10.404, 6.089, 17.932], [1.322, 1.504, 23.841], [0.129, 0.804, 20.042], [3.238, 5.841, 16.662], [1.235, 1.494, 16.981], [3.769, 4.999, 23.784], [9.015, 1.495, 23.785], [0.818, 4.591, 18.588], [2.268, 3.033, 11.158], [9.436, 7.366, 15.794], [7.887, 0.539, 13.681], [2.982, 2.33, 15.502], [8.22, 1.624, 14.992], [0.394, 7.923, 13.999], [9.557, 10.083, 17.62], [7.072, 5.782, 14.27], [7.563, 8.82, 16.223], [3.294, 6.487, 13.539], [2.61, 7.038, 15.085], [1.871, 4.326, 17.04], [9.2, 8.864, 12.978], [7.444, 1.081, 16.428], [6.94, 4.093, 14.053], [4.104, 2.783, 12.961], [7.963, 7.425, 18.396], [8.407, 3.259, 14.425], [4.159, 3.254, 14.623], [0.174, 0.221, 16.447], [6.651, 8.297, 14.203], [8.05, 5.327, 16.783]]}, "structure_after_r2SCAN": {"cell_angstrom": [10.5, 10.5, 29.0], "elements": "Si O O Si Si Si Si O O Si Si O Si O O O O O O Si O O Si O O O O Si O Si O Si O O O O O O Si O O O Si O Si O Si Si O Si O Si Si O O Si O O O O O O O Si O Si O O O O O O O O O Hf Hf Hf O O O Hf O Hf O Hf O Hf Hf Hf O O O Hf O O Hf Hf O O Hf Hf O O O Hf O O Hf O O Hf O O O O O Hf Hf O O Hf O O Hf O O Hf Hf O O O O O O O O O O O Hf O O O Ge O O O O Ge Pr O O Pr Ge O O O O Ge O O O Ge Ge O O", "tags": "00011000001101010111011001100101111101110100111110001101111001001010101012121222221222212211211211212121112211121121212211221222211121121121112211111111111111111111111", "positions_angstrom": [[0.76, 0.581, 5.851], [4.452, 4.374, 8.017], [8.65, 3.185, 6.74], [1.578, 4.083, 12.101], [10.477, 5.434, 9.858], [4.683, 7.5, 6.55], [5.706, 1.906, 5.943], [0.191, 9.733, 6.557], [2.17, 0.05, 5.198], [8.631, 1.666, 6.151], [7.557, 6.326, 10.361], [7.067, 7.333, 9.209], [9.533, 9.768, 7.7], [2.401, 5.441, 12.422], [4.379, 6.017, 5.937], [1.018, 9.592, 15.329], [1.183, 1.844, 6.776], [0.93, 1.389, 9.785], [5.876, 1.387, 11.385], [8.426, 10.075, 12.364], [5.341, 3.475, 5.679], [5.625, 10.21, 9.403], [6.505, 6.96, 13.299], [3.704, 10.429, 7.453], [3.813, 7.754, 7.906], [4.263, 9.777, 11.613], [1.361, 6.218, 9.212], [9.352, 4.511, 7.344], [2.787, 3.875, 6.04], [9.632, 5.868, 16.349], [4.206, 8.718, 5.56], [5.349, 2.842, 11.76], [10.229, 9.743, 9.18], [2.978, 9.934, 18.23], [6.567, 3.739, 12.347], [7.055, 9.646, 11.563], [7.197, 1.58, 5.4], [7.244, 6.768, 11.86], [5.023, 4.803, 9.493], [4.962, 6.637, 12.887], [8.646, 0.603, 7.393], [4.745, 3.572, 10.475], [1.56, 3.396, 6.987], [2.054, 3.38, 8.533], [2.923, 7.002, 9.157], [4.019, 6.031, 9.865], [2.807, 9.057, 11.446], [2.27, 2.285, 9.709], [2.705, 8.306, 10.043], [7.62, 7.162, 7.699], [9.89, 1.242, 5.158], [4.726, 0.668, 8.483], [5.693, 10.33, 11.03], [1.418, 9.942, 11.441], [8.622, 8.436, 7.696], [0.246, 0.098, 10.46], [9.204, 6.386, 10.258], [3.623, 1.415, 9.459], [1.225, 3.35, 13.506], [9.582, 4.357, 8.94], [0.354, 4.46, 6.708], [2.616, 8.03, 12.688], [4.675, 0.869, 5.223], [4.265, 4.461, 6.392], [9.447, 0.423, 11.385], [3.661, 10.243, 5.828], [6.622, 5.059, 9.804], [8.454, 5.859, 7.115], [0.322, 4.664, 11.241], [5.608, 1.663, 7.56], [10.492, 4.86, 15.434], [6.298, 7.531, 6.812], [7.859, 5.271, 19.714], [6.674, 1.427, 23.719], [4.899, 8.197, 19.997], [5.236, 1.426, 22.194], [6.458, 1.462, 18.147], [10.492, 4.921, 22.189], [6.348, 10.175, 21.907], [9.119, 4.92, 23.658], [3.823, 6.681, 21.714], [10.486, 1.426, 22.191], [10.203, 3.306, 18.116], [5.234, 8.427, 22.199], [3.821, 10.179, 21.711], [7.822, 10.174, 23.292], [9.081, 3.166, 21.706], [4.97, 8.917, 18.135], [7.824, 6.674, 23.292], [7.825, 3.171, 23.29], [5.926, 7.587, 17.084], [5.01, 5.104, 17.172], [3.863, 8.431, 23.671], [0.967, 3.113, 15.429], [5.354, 1.676, 20.028], [9.074, 6.676, 21.707], [2.106, 10.393, 19.96], [8.963, 10.162, 19.419], [1.422, 8.426, 23.719], [2.444, 4.934, 19.323], [2.572, 6.676, 23.296], [4.145, 3.269, 19.569], [6.357, 3.174, 21.898], [10.056, 1.48, 15.272], [5.067, 0.175, 17.058], [6.746, 5.646, 17.975], [1.108, 3.174, 21.898], [6.68, 4.922, 23.719], [3.325, 1.238, 17.298], [5.92, 3.082, 15.032], [3.784, 4.858, 14.677], [2.573, 3.174, 23.293], [6.958, 9.893, 18.598], [2.084, 8.372, 20.186], [1.101, 6.676, 21.906], [8.138, 1.49, 19.512], [1.099, 10.177, 21.905], [3.251, 6.869, 19.794], [2.569, 10.177, 23.295], [9.115, 8.426, 23.662], [10.402, 4.885, 20.067], [9.33, 6.68, 19.55], [3.864, 1.426, 23.668], [3.83, 3.172, 21.71], [8.711, 3.411, 19.489], [6.349, 6.677, 21.908], [1.428, 4.923, 23.719], [10.486, 8.426, 22.191], [5.241, 4.923, 22.195], [3.437, 7.314, 17.857], [4.984, 5.048, 20.054], [9.947, 8.493, 20.098], [9.071, 10.176, 21.705], [7.119, 3.425, 18.253], [4.682, 2.612, 17.746], [6.675, 8.425, 23.722], [2.708, 1.801, 19.272], [10.532, 6.045, 17.816], [1.422, 1.429, 23.72], [0.23, 0.715, 19.912], [3.344, 5.77, 16.542], [1.313, 1.449, 16.938], [3.868, 4.925, 23.664], [9.115, 1.421, 23.664], [0.918, 4.532, 18.468], [2.313, 3.047, 11.124], [9.547, 7.326, 15.683], [7.908, 0.517, 13.618], [3.057, 2.261, 15.412], [8.301, 1.592, 14.909], [0.516, 7.949, 13.932], [9.646, 9.996, 17.496], [7.073, 5.733, 14.251], [7.69, 8.785, 16.173], [3.358, 6.469, 13.451], [2.677, 6.98, 15.005], [1.984, 4.252, 16.951], [9.259, 8.854, 12.947], [7.562, 1.005, 16.349], [6.999, 4.048, 14.003], [4.194, 2.666, 12.888], [8.098, 7.383, 18.266], [8.484, 3.234, 14.366], [4.243, 3.177, 14.532], [0.269, 0.19, 16.366], [6.71, 8.262, 14.167], [8.181, 5.267, 16.685]]}, "notes_on_the_results": {"known_limit": "Where our DFT code holds a lanthanide's 4f shell in the core, it uses pslibrary's PAW files with an added f projector. That projector was set by agreement with VASP, so a repeat in VASP isn't wholly independent. "}, "run_times": ["melt and quench of 2 cells with the learned potential PET-MAD, 64 runs (167 atoms): 2,354 to 7,652 s each on 4 vCPUs (AMD EPYC, Intel Xeon).", "r²SCAN relaxation in our DFT code, 128 runs (167 atoms): 115 to 1,089 s each on 16 vCPUs (AMD EPYC, Intel Xeon).", "HSE06 single point in our DFT code, 4 runs (167 atoms): 449 to 905 s each on 16 vCPUs (AMD EPYC, Intel Xeon)."]}